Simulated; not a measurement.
{"formula": "Ca4Ru6O19", "space_group": "I23", "property": "Bader charges", "method": {"name": "r²SCAN, with Bader's analysis of the density", "program": "our DFT code", "known_error": "In our tests on over 100 crystals, our DFT code's and VASP's mean charges of an element differed by 0.01 e in the median, and by about 0.3 e at most, in perchlorates, where our DFT code's match a calculation with all the electrons."}, "notes": ["Sites are numbered by element in the order of the structure's list, and are given only where an element's atoms differ by 0.05 e or more.", "A Bader charge is not an oxidation state: in a salt it's usually smaller, and in an alloy it also counts how the atoms share the space.", "Our own script averages the atoms' charges, and gives any maximum of the density on a bond between two like atoms of a non-metal or metalloid to those atoms.", "The remaining notes are on the crystal's structure and ground state.", "r²SCAN can choose the wrong magnetic order, or give one to a crystal that really has none."], "caution": "The crystal's structure or ground state is in some doubt; see the notes after the results.", "values": {"mean_charges_e": {"Ca": 1.65, "Ru": 2.13, "O": -1.02}, "charges_of_unlike_sites_e": {"O1": -1.48, "O2": -1.0, "O3": -1.0}, "mean_basin_volumes_Å3": {"Ca": 13.2, "Ru": 9.7, "O": 13.7}}, "structure": {"cell": {"a": 9.072}, "sites": [["Ca", "8c", 0.1437, 0.1437, 0.1437], ["Ru", "12e", 0.165, 0.5, 0], ["O", "2a", 0, 0, 0], ["O", "12d", 0.3622, 0, 0], ["O", "24f", 0.0095, 0.2846, 0.3288]], "relaxed_in": "r²SCAN", "starting_structure": "a calculated one from the Alexandria database"}, "ground_state": {"method": "r²SCAN", "program": "our DFT code", "energy_above_hull_meV_per_atom": 60, "magnetic_order": "antiferromagnetic"}, "notes_on_the_results": {"notes": ["The remaining notes are on the crystal's structure and ground state.", "In its magnetic order, a distortion shifts atoms by up to 0.02 Å, which is averaged out in the structure that is given.", "Without a U, the gap in r²SCAN of a compound with moments on an open d shell can be several times too narrow.", "The ground state leaves out spin–orbit coupling, which is strong on Ru, and can change or remove the moments, and with them the order and any gap."]}, "run_times": {"this_property": ["Our DFT code, r²SCAN single point with Bader charges (58 atoms, 54 k-points, spin-polarised): 82 s on 16 vCPUs (AMD EPYC)."]}}